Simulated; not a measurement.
{"formula": "YNiSi", "space_group": "Pnma", "property": "plasma frequency and Fermi velocity", "method": {"name": "r²SCAN", "program": "The DFT code and BoltzTraP2 26.3.1", "known_error": "In our tests on 28 metals, its plasma frequencies missed the measured ones by 13% in the median and were mostly too high, most of all in the magnets Fe and FeSn, at 1.7 and 2.6 times the measured."}, "notes": ["BoltzTraP2 interpolated the bands from 1176 irreducible k-points. The sums over the Fermi surface are at 300 K, without spin–orbit coupling. The plasma frequency is Drude's, unscreened. All electrons are taken to have one mean free path λ, which isn't calculated. Correlations that make electrons heavier are left out.", "The remaining notes are on the crystal's structure and ground state.", "A real form can lie above another if it is made at high pressure or temperature. DFT can also misrank two forms, as r²SCAN puts rutile above anatase, and hcp Co above bcc."], "caution": "Some of these results are doubtful; see the notes after them.", "values": {"plasma_frequency_eV": 3.42, "rms_fermi_velocity_1e5_m_per_s": 3.67, "resistivity_times_mean_free_path_1e-16_ohm_m2": 16.2, "lowest_plasma_frequency_eV": 2.77, "highest_plasma_frequency_eV": 4.35, "resistivity_times_mean_free_path_along_best_axis_1e-16_ohm_m2": 9.86, "resistivity_times_mean_free_path_along_worst_axis_1e-16_ohm_m2": 24.8}, "structure": {"cell": {"a": 6.875, "b": 4.14, "c": 7.15}, "sites": [["Y", "4c", 0.0087, 0.25, 0.2022], ["Ni", "4c", 0.3146, 0.25, 0.9191], ["Si", "4c", 0.1917, 0.25, 0.5881]], "relaxed_in": "r²SCAN", "starting_structure": "a calculated one from the Materials Project"}, "ground_state": {"method": "r²SCAN", "program": "dft", "energy_above_hull_meV_per_atom": 9, "magnetic_order": "none"}, "notes_on_the_results": {"notes": ["The plasma frequency is 4.35 eV along b, 2.92 along c and 2.77 along a, with a root mean square of 3.42.", "The resistivity times λ is 9.86 × 10⁻¹⁶ Ω m² along b, 22.7 along c and 24.8 along a, with a harmonic mean of 16.2.", "These figures aren't quite converged: between the two densest k-meshes that were used, the lowest, the middle and the highest plasma frequency differ by 0.11, 0.23 and 0.01 eV, and their root mean square by 3%.", "The remaining notes are on the crystal's structure and ground state.", "The crystal lies 9 meV per atom above another structure of this formula, one built by analogy with a form of CeNiSi, in space group I4_1md."]}, "run_times": {"this_property": ["r²SCAN single point with band energies, 7 runs (12 atoms, 224 k-points): from 10 s (bands at 75 k-points) to 41 s (bands at 1,176 k-points) on 16 vCPUs, summing to 2.4 min.", "BoltzTraP2, band interpolation and Boltzmann transport, 4 runs (12 atoms, 6 bands): from 3 s (75 irreducible k-points) to 9 s (1,176 irreducible k-points) on 4 vCPUs (AMD EPYC), summing to 20 s.", "Together these used 39 vCPU-minutes."]}}